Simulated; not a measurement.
{"formula": "Ni5Pt2Zn2", "space_group": "P-1", "property": "orbital make-up of the electronic states", "method": {"name": "r²SCAN, with Löwdin's projections of the states", "program": "our DFT code", "known_error": "In our tests on 61 crystals, our DFT code and VASP agreed within 0.05 eV on a centre and 1 point on a share nine times in ten, but another choice of orbitals often changes a share by 10 to 60% of itself, and typically moves a centre by 0.1 eV, or by 0.3 for an early metal's d and 0.7 for a metal's p."}, "notes": ["Our DFT code projects the states on free atoms' orbitals, made orthogonal by Löwdin's method, and our own script averages over energy, so counts and shares are approximate.", "A shell's centre is the mean energy of the middle 80% of its filled states, over all its element's atoms, and its marks are the means around their 10% and 90% points. Its count includes its share of the bonds, so a formally empty shell has one too.", "In our tests against measurement (in arXiv:1505.05245 and arXiv:2007.11150), r²SCAN put the d states of Zn and Cd 1.6 to 3.2 eV too high.", "Energies are from the Fermi level, and states are counted down to −12 eV, or −17 for Zn 3d. A shell may have gaps between its marks, so its centre is a mean and needn't be a level. Weight in a distant band can pull a mark far out, and the centre too.", "Densities of states are of both spins, and are converged to about 5%, except beside narrow peaks and in dips. Those at the Fermi level are averaged over about 0.1 eV, so beside a steep edge they take in its tail.", "The rest of the states lies in shells that aren't named, such as most elements' outer s, or in no orbital, as between the atoms. Most metals' empty p shells aren't projected on, so their neighbours' counts and shares take in part of that weight.", "These states are calculated without spin–orbit coupling, which would split Pt 5d.", "The remaining notes are on the crystal's structure and ground state.", "r²SCAN can give a metal moments that are too large, or that the real one lacks, and can choose the wrong order."], "structure": {"cell": {"a": 4.435, "b": 4.483, "c": 5.843, "alpha": 74.83, "beta": 83.24, "gamma": 80.17}, "sites": [["Ni", "1a", 0, 0, 0], ["Ni", "2i", 0.223, 0.1109, 0.5571], ["Ni", "2i", 0.3292, 0.6802, 0.3397], ["Pt", "2i", 0.1194, 0.5473, 0.7692], ["Zn", "2i", 0.4434, 0.2127, 0.1221]], "relaxed_in": "r²SCAN", "starting_structure": "a calculated one from the Alexandria database"}, "values": {"filled_shells": {"Ni 3d": {"electrons_per_atom": 8.9, "centre_eV": -1.92, "lower_mark_eV": -4.0, "upper_mark_eV": -0.6}, "Pt 5d": {"electrons_per_atom": 9.1, "centre_eV": -3.85, "lower_mark_eV": -6.0, "upper_mark_eV": -1.1}, "Zn 3d": {"electrons_per_atom": 10.0, "centre_eV": -7.51, "lower_mark_eV": -7.8, "upper_mark_eV": -6.5}}, "states_at_the_fermi_level_per_eV_per_atom": 0.76, "mean_states_per_eV_per_atom_in_ranges_from_the_fermi_level": {"−1.5 to 0 eV": 1.61, "−0.3 to 0 eV": 0.81, "0 to 0.3 eV": 0.82, "0 to 1.5 eV": 0.5}, "shares_at_the_fermi_level_percent": {"Ni 3d": 72, "Pt 5d": 14, "the rest": 13}, "states_at_the_fermi_level_per_eV_per_atom_of_its_element": {"Ni 3d": 0.99, "Pt 5d": 0.48, "Zn 3d": 0.012}}, "ground_state": {"method": "r²SCAN", "program": "our DFT code", "energy_above_hull_meV_per_atom": 98, "magnetic_order": "ferromagnetic"}, "notes_on_the_results": {"notes": ["Within 1.5 eV of the Fermi level the density of states, per eV and atom and averaged over about 0.1 eV, is highest (2.31) at −1.00 eV. Within 1.5 eV of the Fermi level it is lowest (0.31) at the upper end of that range."]}, "run_times": {"this_property": ["Our DFT code, r²SCAN single point with density of states (9 atoms, 448 k-points, 2,700-point k-mesh for the density of states, spin-polarised): 2.3 min on 16 vCPUs (AMD EPYC)."]}}